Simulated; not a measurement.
{"formula": "Ca2S", "space_group": "R-3m", "property": "electric field gradients and quadrupole couplings", "method": {"name": "r²SCAN+rVV10", "program": "dft", "known_error": "In our tests on 74 crystals, 83 quadrupole couplings of various elements lay typically 10% from the measured ones, and within 25% four times in five, though small ones can be far off."}, "notes": ["The gradients are for atoms at rest. Vzz is the tensor's principal value of largest size. A coupling is the size of eQVzz/h, for the isotope's tabulated quadrupole moment Q (Stone, IAEA, INDC(NDS)-0833, 2021). A site's number counts its element's sites in the structure's order."], "caution": "Some of these results are doubtful; see the notes after them.", "values": {"sites": {"Ca1": {"Vzz_1e21_V_per_m2": -0.11, "asymmetry": 0.0, "isotope": "43Ca", "quadrupole_coupling_size_MHz": 0.106, "highest_NQR_line_MHz": 0.023}, "Ca2": {"Vzz_1e21_V_per_m2": -0.98, "asymmetry": 0.0, "isotope": "43Ca", "quadrupole_coupling_size_MHz": 0.965, "highest_NQR_line_MHz": 0.207}, "Ca3": {"Vzz_1e21_V_per_m2": -1.42, "asymmetry": 0.0, "isotope": "43Ca", "quadrupole_coupling_size_MHz": 1.4, "highest_NQR_line_MHz": 0.3}, "S": {"Vzz_1e21_V_per_m2": 0.67, "asymmetry": 0.0, "Vzz_axis": "along c", "isotope": "33S", "quadrupole_coupling_size_MHz": 1.12, "highest_NQR_line_MHz": 0.562}}}, "structure": {"cell": {"a": 3.968, "c": 39.111}, "sites": [["Ca", "3a", 0, 0, 0], ["Ca", "3b", 0, 0, 0.5], ["Ca", "6c", 0, 0, 0.249], ["S", "6c", 0, 0, 0.3757]], "relaxed_in": "r²SCAN+rVV10", "starting_structure": "a calculated one from the Open Quantum Materials Database"}, "ground_state": {"method": "r²SCAN+rVV10", "program": "dft", "energy_above_hull_meV_per_atom": 61, "magnetic_order": "none"}, "notes_on_the_results": {"notes": ["By Löwdin's projections, S's p orbital along the axis of Vzz holds 1.65 electrons, and the two across it 1.66 each on average. These counts move charge from anions to cations, so they compare only between sites with like neighbours, and to about 0.03 electron. In our tests an imbalance of under 0.2 electron followed the gradient poorly.", "At Ca1, Ca2 and Ca3, a coarser mesh of k-points may change the gradient by up to a quarter, or by 0.04 × 10²¹ V/m² where it is small."]}, "run_times": {"this_property": ["r²SCAN+rVV10 single point with electric field gradients, 2 runs (6 atoms): 6 s (1,024 k-points) and 9 s (2,646 k-points) on 16 vCPUs (AMD EPYC).", "r²SCAN+rVV10 single point (6 atoms, 675 k-points): 18 s on 4 vCPUs (AMD EPYC).", "Together these used 5.2 vCPU-minutes."]}}